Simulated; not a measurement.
{"formula": "MgCu4Sn", "space_group": "F-43m", "property": "vacancy", "of": {"defect": "Sn vacancy", "ends_as": "Mg on Sn's site beside a vacancy of Mg", "charge": 0}, "method": {"name": "r²SCAN supercell, relaxed in a fixed cell", "program": "dft", "known_error": "In 25 pure metals the vacancy's energy was 0.3 eV from the measured one on average and up to 1.1 eV off; no alloy or metallic compound was checked, and of magnetic compounds only two oxides, whose O vacancies were 0.3 and 0.9 eV too high."}, "notes": ["It is in a supercell of 48 atoms that repeats every 9.9 Å.", "In the compound the chemical potential of Sn is at most its element's, and wherever it is lower, the vacancy costs less by as much.", "The values leave out spin–orbit coupling."], "caution": "Some of these results are doubtful; see the notes after them.", "values": {"formation_energy_with_its_atom_put_in_its_element_eV": 1.93, "the_same_with_no_atom_moved_eV": 2.6, "element_as": "grey Sn (space group Fd-3m)", "change_of_net_moment_muB": 0.0}, "structure": {"cell": {"a": 6.989}, "sites": [["Mg", "4a", 0, 0, 0], ["Cu", "16e", 0.6255, 0.6255, 0.6255], ["Sn", "4c", 0.25, 0.25, 0.25]], "relaxed_in": "r²SCAN", "starting_structure": "a calculated one from the Materials Project"}, "ground_state": {"method": "r²SCAN", "program": "dft", "energy_above_hull_meV_per_atom": 0, "magnetic_order": "none"}, "notes_on_the_results": {"notes": ["The energy with no atom moved is rough, since it adds the gain by relaxing as found on the relaxation's coarser k-points.", "Relaxing moves the nearest atoms: 12 Cu by 0.02 Å inwards on average; 4 Mg by 0.08 to 2.81 Å inwards. One Mg atom moves into the empty site and leaves its own, so the defect is an antisite beside a vacancy of Mg. The distances that shorten by 0.4 Å or more, to under 3.6 Å, are 3 Cu–Mg from 4.54 to 2.89 Å, 3 Mg–Mg from 4.94 to 3.03 Å and 3 Cu–Mg from 5.73 to 3.08 Å.", "The final run's finer k-points raised the vacancy's energy by 0.35 eV, which is included. A learned potential (PET-OMat) gave DFT its first guess, and found no other low minimum by pushing the atoms around this vacancy. The potential also relaxed nearby atoms of other elements into the empty site. Only its lowest result was a further starting structure for DFT, with one Mg moved in from 3.0 Å away. That led to the lowest form. A form with the site still empty could persist behind a barrier, which wasn't calculated. Such a search can miss a still lower form. Also relaxed: the same site from its first guess, 0.31 eV higher (its largest move is Mg's 0.36 Å)."]}, "run_times": {"this_property": ["The learned potential PET-OMat, relaxations of a supercell with a vacancy (47 atoms, 1 defect position): 32 s on 16 vCPUs (AMD EPYC).", "r²SCAN relaxation in a fixed cell, 2 runs (47 atoms, 3×3×3 k-mesh): 14 s (5 steps) and 23 s (4 steps) on 16 vCPUs.", "r²SCAN single point, 5 runs (47 atoms): from 24 s (3×3×3 k-mesh, spin-polarised) to 59 s (6×6×6 k-mesh) on 16 vCPUs (Intel Xeon), summing to 3.4 min.", "r²SCAN single point, 3 runs: from 7 s (6 atoms, 6×6×6 k-mesh) to 72 s (47 atoms, 3×3×3 k-mesh) on 4 vCPUs (Intel Xeon), summing to 96 s.", "r²SCAN relaxation in a fixed cell, 2 runs (3×3×3 k-mesh, 4 steps): 4.2 min (47 atoms) and 6.1 min (48 atoms) on 4 vCPUs (Intel Xeon).", "r²SCAN single point, 3 runs (47 atoms): from 2.2 min (3×3×3 k-mesh, spin-polarised) to 8.8 min (6×6×6 k-mesh) on 4 vCPUs (Intel Xeon), summing to 17 min.", "Together these used 3.2 vCPU-hours.", "Its runs, timed or not, include those on the perfect crystal, but not any shared ones behind its element's energy.", "Besides those, the learned potential PET-OMat, relaxations with an atom of another element moved into the empty site: 6 min on 16 vCPUs (AMD EPYC), for 64 vacancies at once."]}}